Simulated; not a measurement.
{"material": "amorphous SiO₂/largely crystalline HfO₂ with an oxide layer of 50% Nb and 50% Y", "family": "dipole layers between amorphous silica and largely crystalline hafnia", "design": {"dopant": "Nb", "codopant": "Y", "share": 50}, "added_cations_1e14_per_cm2": {"Nb": 3.63, "Y": 3.63}, "method": "Learned potentials made this structure. NEP89 quenched the two films, and PET-MAD relaxed them, and then, with every mass set to 25 u, melted the middle of the stack at 5000 K, held it at 3200 K for 4.5 ps, cooled it to 1400 K in 9 ps and then to 100 K, and relaxed it. r²SCAN at 500 eV (PAW, Γ point, dipole correction) then relaxed it for up to 12 steps, towards 0.12 eV/Å. Atoms tagged 0 stayed where the potentials put them, and those tagged 2 moved as one body. The undoped stacks' and crystalline oxides' values were calculated beforehand in the DFT code, with the same PAW files. A threshold shift is the vacuum step of a blank, which is the same stack with a layer of HfO₂, less this stack's.", "check_against_measurements": "This method missed its check: for six elements, differences between mean shifts were 0.32 V off, where 0.25 was allowed and predicting no change gives 0.44. That supports a large change's direction, and not its size. The other quantities are unchecked. No measured shift was compared for Nb. Measured with Y alone, in other stacks: −0.14 V for 0.1 nm of its oxide, and −0.22 V for 0.7 nm (Zheng et al., IEEE Transactions on Electron Devices, 2022).", "limits": "There is no silicon channel, gate metal or fixed charge, and the layer was put at the interface by hand. The potentials have no explicit long-range electrostatics. PET-MAD's energies favour large dipoles more than r²SCAN's do, so it probably exaggerates differences between layers. The slab's free faces can set its gap. The melt's height is fixed by an assumed volume for each oxide, which the added thickness mostly repeats.", "note": "This is one small glass. Its step scatters from glass to glass by 0.6 to 1.2 V, depending on the layer, so only the mean of many is a prediction. A state's shares are as the DFT code divides it among the atoms, and another division would give other shares.", "zero_of_the_shifts": "The blank only adds HfO₂ to HfO₂, which should shift nothing, yet its vacuum step lies 0.26 ± 0.05 V from that of the stack with no layer, for an unknown cause. So the zero of these shifts is unsure by about that much, and those from the blank were mostly more negative than the measured ones. This layer's mean shift is negative from the blank and positive from the stack with no layer, so the calculation doesn't show which way it moves a threshold.", "threshold_shift_of_all_cells_V": {"mean": -0.158, "standard_error": 0.061, "cells": 126, "mean_from_the_stack_with_no_layer": 0.104}, "r2SCAN": {"vacuum_step_hafnia_less_silica_eV": -1.574, "slab_gap_eV": 3.127, "highest_filled_state_shares": {"Si": 0.02, "O": 0.94, "Hf": 0.02, "Y": 0.01, "Nb": 0.0}, "lowest_empty_state_shares": {"Si": 0.0, "O": 0.33, "Hf": 0.04, "Y": 0.01, "Nb": 0.61}, "threshold_shift_V": -0.209, "largest_force_left_eV_per_angstrom": 0.396, "dopants": {"Nb": {"effective_coordination_number": 4.58, "oxygen_bond_angstrom": 1.936, "share_of_its_oxygens_on_Si": 0.16, "share_of_its_oxygens_on_Hf": 0.68}, "Y": {"effective_coordination_number": 5.42, "oxygen_bond_angstrom": 2.291, "share_of_its_oxygens_on_Si": 0.43, "share_of_its_oxygens_on_Hf": 0.52}}, "Si_O_Si_bridges": 42, "oxygens_on_one_Si": 12, "O_O_bonds": 0}, "structure_from_the_learned_potentials": {"cell_angstrom": [10.5, 10.5, 30.0], "elements": "Si Si Si O O Si O Si O O O O O Si O Si O Si O O O Si O O Si O O O O O Si Si Si O Si Si O Si O O O O Si O Si O O O O O Si Si O O O Si Si O O O Si O O Si O O O O O O O O O O Hf O Hf Hf Hf O O Hf O O O O O O Hf Hf O Hf Hf O O Hf Hf O O Hf Hf Hf O O O Hf O Hf O Hf Hf O O O O O Hf O O Hf O O O O O O O O O O Hf O O O O O Hf O O Hf O O O Hf O Y O O O O O O Nb Nb O Y O O O O Nb O O O Y Nb Y O", "tags": "011111111000010101011101111100100011001111100111110000000001000010010111211122221121122112212122121221212111221211121122111121211211222121222221111111111111111111111111", "positions_angstrom": [[6.223, 4.49, 6.815], [7.478, 4.161, 9.557], [7.016, 2.407, 11.698], [4.443, 4.462, 14.22], [8.253, 7.945, 16.68], [4.07, 7.328, 11.618], [0.908, 4.222, 10.275], [0.431, 0.524, 12.297], [3.002, 8.142, 10.73], [4.187, 0.811, 6.164], [7.568, 8.087, 6.266], [6.368, 3.982, 8.343], [7.666, 4.291, 6.067], [6.54, 8.691, 12.122], [9.73, 7.758, 7.747], [3.968, 1.741, 12.033], [4.166, 2.169, 8.359], [8.367, 1.719, 15.615], [9.373, 4.705, 8.001], [8.019, 2.843, 12.854], [3.599, 1.1, 13.491], [1.306, 3.397, 11.699], [4.89, 8.663, 6.619], [9.742, 8.349, 14.106], [8.89, 9.652, 13.718], [7.586, 5.762, 9.624], [7.314, 7.483, 11.374], [7.036, 2.592, 15.193], [3.679, 10.112, 8.458], [10.27, 10.38, 7.475], [7.286, 10.439, 9.766], [9.988, 9.17, 8.489], [6.169, 7.696, 7.075], [6.127, 0.39, 8.64], [6.569, 6.916, 10.035], [3.648, 5.83, 14.258], [9.416, 6.224, 5.718], [9.2, 7.764, 6.212], [8.954, 3.452, 9.804], [3.306, 6.414, 12.757], [5.543, 2.134, 12.487], [0.508, 7.617, 11.295], [1.468, 8.703, 10.641], [8.571, 9.499, 9.166], [10.389, 3.931, 9.014], [6.374, 9.676, 10.86], [7.608, 1.266, 10.679], [6.57, 3.65, 10.787], [5.052, 6.544, 10.565], [8.708, 0.347, 14.8], [9.216, 4.729, 6.371], [3.746, 9.859, 6.838], [6.428, 7.874, 8.699], [5.076, 3.48, 6.209], [2.205, 9.547, 6.297], [0.645, 10.102, 6.142], [0.906, 2.618, 6.472], [0.977, 9.071, 9.109], [0.717, 1.18, 5.67], [2.902, 2.936, 11.687], [3.995, 2.358, 6.738], [5.842, 6.102, 6.777], [2.51, 2.918, 6.346], [4.596, 0.791, 9.121], [4.222, 0.895, 10.683], [0.59, 2.769, 8.092], [10.373, 3.712, 5.795], [0.432, 2.025, 11.689], [10.183, 8.895, 5.446], [7.327, 9.231, 13.398], [9.538, 2.893, 15.238], [5.03, 8.278, 12.54], [9.8, 4.645, 22.731], [6.432, 3.627, 19.242], [1.028, 4.581, 19.227], [5.846, 0.676, 18.723], [1.051, 0.51, 23.024], [6.3, 8.418, 24.121], [2.796, 3.172, 24.124], [6.3, 9.892, 22.732], [4.498, 5.914, 20.877], [9.934, 1.876, 20.419], [6.3, 1.92, 22.539], [1.317, 8.529, 20.23], [1.03, 6.034, 20.874], [4.548, 1.875, 24.496], [1.05, 1.88, 24.497], [4.509, 3.149, 20.674], [4.519, 4.649, 19.241], [9.8, 3.174, 24.124], [2.801, 9.895, 22.738], [9.935, 7.501, 20.318], [6.297, 3.17, 24.123], [6.285, 6.354, 18.971], [1.05, 7.128, 24.497], [9.803, 8.422, 24.125], [8.004, 4.887, 19.116], [2.8, 1.922, 22.538], [0.981, 4.273, 13.044], [4.55, 0.508, 23.023], [4.548, 5.756, 23.017], [6.098, 1.847, 20.409], [6.303, 7.168, 22.534], [1.141, 7.239, 16.83], [8.046, 1.875, 24.495], [0.869, 3.977, 15.326], [8.062, 6.057, 20.866], [2.852, 1.935, 20.386], [8.051, 7.125, 24.49], [1.049, 5.761, 23.021], [2.893, 7.371, 20.465], [1.046, 4.322, 24.55], [9.887, 6.113, 18.884], [1.122, 3.124, 20.619], [0.72, 4.503, 17.224], [4.548, 4.316, 24.545], [9.681, 6.626, 16.815], [7.761, 8.57, 20.163], [9.806, 1.924, 22.54], [2.801, 8.42, 24.124], [0.912, 0.534, 13.837], [1.411, 10.288, 16.74], [4.695, 8.412, 20.277], [8.015, 1.114, 20.814], [8.048, 4.318, 24.546], [4.537, 0.705, 20.997], [9.802, 9.895, 22.737], [8.149, 1.221, 17.104], [4.462, 5.448, 17.307], [6.299, 4.642, 22.731], [1.048, 10.026, 18.681], [4.248, 0.575, 16.189], [4.551, 7.123, 24.49], [2.799, 7.172, 22.537], [9.811, 7.174, 22.538], [2.847, 3.514, 18.898], [8.049, 5.757, 23.019], [10.074, 0.788, 18.787], [2.797, 4.644, 22.735], [8.05, 0.506, 23.024], [4.552, 9.565, 24.548], [8.049, 9.567, 24.549], [1.052, 9.57, 24.554], [2.261, 0.665, 15.21], [3.409, 8.4, 17.709], [10.487, 6.587, 13.038], [4.217, 7.026, 15.301], [9.482, 3.609, 19.47], [2.641, 6.093, 18.898], [6.971, 5.452, 14.757], [5.93, 8.934, 17.399], [9.464, 10.331, 12.328], [4.561, 10.157, 17.792], [6.312, 7.474, 20.48], [8.065, 5.34, 17.219], [4.941, 2.516, 14.779], [2.297, 2.58, 15.516], [1.468, 10.134, 11.433], [2.99, 0.41, 18.901], [9.855, 5.508, 15.065], [8.273, 4.369, 14.114], [1.111, 0.643, 20.864], [2.245, 5.615, 15.128], [8.764, 5.362, 12.695], [8.051, 9.821, 18.026], [2.936, 6.763, 16.918], [6.332, 6.72, 16.496], [9.923, 8.697, 18.668]]}, "structure_after_r2SCAN": {"cell_angstrom": [10.5, 10.5, 30.0], "elements": "Si Si Si O O Si O Si O O O O O Si O Si O Si O O O Si O O Si O O O O O Si Si Si O Si Si O Si O O O O Si O Si O O O O O Si Si O O O Si Si O O O Si O O Si O O O O O O O O O O Hf O Hf Hf Hf O O Hf O O O O O O Hf Hf O Hf Hf O O Hf Hf O O Hf Hf Hf O O O Hf O Hf O Hf Hf O O O O O Hf O O Hf O O O O O O O O O O Hf O O O O O Hf O O Hf O O O Hf O Y O O O O O O Nb Nb O Y O O O O Nb O O O Y Nb Y O", "tags": "011111111000010101011101111100100011001111100111110000000001000010010111211122221121122112212122121221212111221211121122111121211211222121222221111111111111111111111111", "positions_angstrom": [[6.223, 4.49, 6.815], [7.512, 4.166, 9.53], [7.122, 2.352, 11.624], [4.265, 4.211, 13.687], [8.342, 7.445, 16.304], [4.074, 7.305, 11.479], [0.95, 4.22, 10.227], [0.438, 0.501, 12.269], [3.036, 8.142, 10.594], [4.187, 0.811, 6.164], [7.568, 8.087, 6.266], [6.368, 3.982, 8.343], [7.666, 4.291, 6.067], [6.54, 8.664, 12.101], [9.73, 7.758, 7.747], [4.111, 1.777, 11.961], [4.166, 2.169, 8.359], [8.539, 1.439, 15.708], [9.373, 4.705, 8.001], [8.191, 2.594, 12.794], [3.757, 1.057, 13.36], [1.368, 3.228, 11.505], [4.89, 8.663, 6.619], [9.8, 8.108, 13.884], [8.93, 9.44, 13.726], [7.633, 5.764, 9.584], [7.31, 7.457, 11.348], [7.178, 2.164, 15.187], [3.679, 10.112, 8.458], [10.27, 10.38, 7.475], [7.293, 10.426, 9.729], [9.988, 9.17, 8.489], [6.169, 7.696, 7.075], [6.127, 0.39, 8.64], [6.591, 6.889, 9.997], [3.6, 5.614, 13.918], [9.416, 6.224, 5.718], [9.2, 7.764, 6.212], [8.988, 3.459, 9.82], [3.228, 6.372, 12.525], [5.675, 2.115, 12.423], [0.549, 7.412, 11.104], [1.473, 8.599, 10.6], [8.571, 9.499, 9.166], [10.389, 3.931, 9.014], [6.433, 9.7, 10.887], [7.697, 1.26, 10.568], [6.673, 3.657, 10.807], [5.075, 6.488, 10.484], [8.822, -0.108, 15.085], [9.216, 4.729, 6.371], [3.746, 9.859, 6.838], [6.428, 7.874, 8.699], [5.076, 3.48, 6.209], [2.205, 9.547, 6.297], [0.645, 10.102, 6.142], [0.906, 2.618, 6.472], [0.977, 9.071, 9.109], [0.717, 1.18, 5.67], [2.969, 2.862, 11.528], [3.995, 2.358, 6.738], [5.842, 6.102, 6.777], [2.51, 2.918, 6.346], [4.596, 0.791, 9.121], [4.292, 0.835, 10.679], [0.59, 2.769, 8.092], [10.373, 3.712, 5.795], [0.514, 1.846, 11.35], [10.183, 8.895, 5.446], [7.344, 9.12, 13.41], [9.676, 2.562, 15.192], [5.014, 8.23, 12.455], [9.96, 4.14, 22.222], [6.578, 3.083, 18.712], [1.156, 4.136, 18.898], [6.037, 0.019, 18.276], [1.211, 0.005, 22.515], [6.46, 7.914, 23.612], [2.956, 2.667, 23.614], [6.46, 9.387, 22.223], [4.683, 5.419, 20.374], [10.159, 1.381, 19.828], [6.459, 1.415, 22.03], [1.523, 8.058, 19.625], [1.211, 5.604, 20.388], [4.708, 1.37, 23.987], [1.21, 1.375, 23.988], [4.667, 2.617, 20.144], [4.64, 4.112, 18.744], [9.959, 2.669, 23.615], [2.961, 9.39, 22.229], [10.138, 7.246, 19.87], [6.456, 2.666, 23.614], [6.393, 5.832, 18.414], [1.21, 6.623, 23.988], [9.963, 7.918, 23.616], [8.124, 4.351, 18.629], [2.96, 1.418, 22.029], [0.97, 3.991, 12.89], [4.709, 0.004, 22.514], [4.707, 5.252, 22.508], [6.274, 1.309, 19.892], [6.463, 6.664, 22.025], [1.237, 7.031, 16.649], [8.205, 1.371, 23.986], [0.994, 3.584, 15.021], [7.989, 5.39, 20.409], [2.961, 1.43, 19.907], [8.21, 6.621, 23.981], [1.209, 5.257, 22.512], [3.141, 6.949, 19.958], [1.206, 3.818, 24.041], [9.899, 5.819, 18.534], [1.254, 2.664, 20.277], [0.947, 4.387, 16.865], [4.708, 3.812, 24.036], [9.834, 6.22, 16.486], [7.992, 7.961, 19.772], [9.966, 1.42, 22.031], [2.96, 7.916, 23.614], [0.99, 0.882, 13.743], [1.91, 9.658, 16.126], [4.944, 7.924, 19.891], [8.229, 0.617, 20.261], [8.208, 3.813, 24.037], [4.702, 0.212, 20.495], [9.962, 9.39, 22.228], [8.412, 1.029, 17.249], [4.538, 4.692, 16.744], [6.459, 4.137, 22.222], [1.327, 9.543, 18.005], [4.491, 0.404, 15.871], [4.711, 6.619, 23.981], [2.958, 6.667, 22.028], [9.97, 6.669, 22.028], [2.911, 3.019, 18.489], [8.208, 5.252, 22.51], [10.96, 0.761, 18.098], [2.956, 4.14, 22.226], [8.209, 0.002, 22.515], [4.712, 9.06, 24.039], [8.208, 9.062, 24.04], [1.212, 9.066, 24.044], [2.531, 0.56, 14.904], [3.613, 7.818, 17.493], [10.455, 6.321, 12.776], [4.267, 6.645, 15.052], [9.697, 3.209, 19.004], [2.884, 5.553, 18.497], [6.724, 4.774, 14.528], [6.008, 8.477, 16.719], [9.461, 10.372, 12.489], [4.672, 9.678, 17.275], [6.512, 6.894, 20.008], [8.263, 4.824, 16.728], [5.092, 2.641, 14.825], [2.553, 2.426, 15.466], [1.41, 9.892, 11.604], [3.203, -0.112, 18.454], [9.981, 5.16, 14.762], [8.334, 4.066, 14.04], [1.25, 0.138, 20.429], [2.21, 5.394, 14.794], [8.644, 5.168, 12.632], [8.024, 9.375, 17.426], [2.932, 6.25, 16.602], [6.374, 6.255, 16.145], [9.974, 8.607, 18.294]]}, "run_times": ["melt and quench of 2 cells with the learned potential PET-MAD, 64 runs (168 atoms): 2,430 to 6,181 s each on 4 vCPUs (AMD EPYC, Intel Xeon).", "r²SCAN relaxation, 128 runs (168 atoms): 105 to 1,023 s each on 16 vCPUs (AMD EPYC, Intel Xeon).", "HSE06 single point, 4 runs (168 atoms): 433 to 1,474 s each on 16 vCPUs (AMD EPYC, Intel Xeon)."]}